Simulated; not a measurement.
{"formula": "SiTe", "space_group": "C2", "property": "one free layer's structure and bands, and the energy to peel it off the crystal", "method": {"name": "r²SCAN+rVV10, with HSE06 for the gap that is marked so", "program": "dft", "known_error": "In our tests its exfoliation energies lay within the wide scatter of measurements for three crystals and 35% under the one measurement for a fourth, the gaps of 11 monolayers were on average a fifth narrower than tunnelling spectra give on a substrate (which itself narrows them), and the ionisation energies of three dichalcogenides were within 0.15 eV of the usual values on a substrate, so that with the narrow gaps their affinities came out 0.4 to 0.6 eV too large, while wide-gap BN's ionisation energy was 1.5 eV too small. Those tests were all without HSE06."}, "notes": ["Here k is in the reciprocal vectors of the layer's cell.", "The layer's other figures leave out spin–orbit coupling.", "The shortest contact between the crystal's layers is Te–Te.", "The layer was relaxed with about 14 Å of vacuum between its images, keeping its symmetry, and wasn't tested for distortions or unstable vibrations. Its cell is converged to about 0.3% by its stress, with any steps made between relaxations in fixed cells.", "The space group and the ground state are the bulk crystal's, as are the sizes of the errors in the later notes, though their warnings about the method hold for the layer too.", "The remaining notes are on the crystal's structure and ground state.", "Without spin–orbit coupling, a narrow gap in r²SCAN+rVV10 of a compound of Sb, Te, Hg or Tl can be too wide as well as too narrow."], "caution": "Some of these results are doubtful; see the notes after them.", "structure": {"free_layer": {"layer_group_in_its_standard_setting": "cm2m", "cell": {"a": 4.107, "b": 4.715, "gamma": 115.82}, "columns": ["element", "x", "y", "height_Å"], "atoms": [["Si", 0.0312, 0.36, 0.0], ["Si", 0.6713, 0.64, 0.0], ["Te", 0.9157, 0.0, -1.998], ["Te", 0.9157, 0.0, 1.998]], "relaxed_in": "r²SCAN+rVV10"}, "bulk_crystal": {"cell": {"a": 8.525, "b": 4.097, "c": 7.482, "beta": 109.34}, "sites": [["Si", "4c", 0.1798, 0, 0.4995], ["Te", "4c", 0.0826, 0.9346, 0.7833]], "relaxed_in": "r²SCAN+rVV10", "starting_structure": "a calculated one from the Alexandria database"}}, "values": {"exfoliation_energy_meV_per_Å2": 15.5, "exfoliation_energy_meV_per_atom": 68, "layer_band_gap_eV": 0.81, "layer_gap_is_direct": false, "layer_least_direct_gap_eV": 0.98, "layer_valence_top_at": "a point near k = (0.1, 0.45)", "layer_conduction_bottom_at": "a point near k = (0, 0.27)", "layer_band_gap_hse06_eV": 1.14, "layer_band_gap_with_spin_orbit_eV": 0.74, "layer_ionisation_energy_eV": 4.46, "layer_electron_affinity_eV": 3.65, "layer_magnetic_order": "none", "layer_thickness_between_outermost_nuclei_Å": 4.0, "layer_strain_when_freed_percent": {"least": -0.4, "greatest": 0.3}, "layer_spacing_in_the_crystal_Å": 7.06, "shortest_contact_between_layers_Å": 3.94}, "ground_state": {"method": "r²SCAN+rVV10", "program": "dft", "energy_above_hull_meV_per_atom": 112, "magnetic_order": "none"}, "notes_on_the_results": {"notes": ["Where the edges lie is less sure than the gap, since other valleys may come close.", "In HSE06, by the DFT code, at the same positions and without spin–orbit coupling, the layer's gap is 1.14 eV, indirect by 0.16 eV. The crystal's gap in HSE06 is 0.91 eV.", "In the DFT code's r²SCAN+rVV10, the layer's gap is 0.74 eV with spin–orbit coupling and 0.81 eV without.", "The remaining notes are on the crystal's structure and ground state.", "Another structure of this formula, one from Alexandria in space group Cmc2_1, lies 54 meV per atom below the crystal."]}, "run_times": {"this_property": ["r²SCAN+rVV10 single point, 6 runs (4 atoms): from 9 s (40 k-points, cell with vacuum) to 18 s (384 k-points) on 4 vCPUs (AMD EPYC), summing to 88 s.", "r²SCAN+rVV10 relaxation in a fixed cell, 4 runs (4 atoms, 64 k-points, cell with vacuum): from 15 s to 18 s (both of those: 5 steps) on 4 vCPUs (AMD EPYC), summing to 66 s.", "r²SCAN+rVV10 single point with band energies, 2 runs (4 atoms, 64 k-points, bands at 124 k-points, cell with vacuum): 12 to 13 s each on 16 vCPUs (AMD EPYC).", "r²SCAN+rVV10 single point with band energies, 4 runs (4 atoms, 64 k-points, cell with vacuum): from 17 s (bands at 21 k-points) to 52 s (bands at 97 k-points) on 4 vCPUs (AMD EPYC), summing to 2.0 min.", "HSE06 single point with band energies, 2 runs (4 atoms): 23 s (144 k-points, bands at 8 k-points) and 28 s (60 k-points, bands at 9 k-points) on 16 vCPUs (AMD EPYC).", "r²SCAN+rVV10+SOC single point with band energies (4 atoms, 40 k-points, bands at 14 k-points, cell with vacuum): 11 s on 16 vCPUs (AMD EPYC).", "Together these used 42 vCPU-minutes."]}}